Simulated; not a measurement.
{"formula": "C7H17Cl3NOTa", "space_group": "P-1", "property": "orbital make-up of the electronic states", "method": {"name": "r²SCAN+rVV10, with Löwdin's projections of the states", "program": "our DFT code", "known_error": "In our tests on 61 crystals, our DFT code and VASP agreed within 0.05 eV on a centre and 1 point on a share nine times in ten, but another choice of orbitals often changes a share by 10 to 60% of itself, and typically moves a centre by 0.1 eV, or by 0.3 for an early metal's d and 0.7 for a metal's p."}, "notes": ["Our DFT code projects the states on free atoms' orbitals, made orthogonal by Löwdin's method, and our own script averages over energy, so counts and shares are approximate.", "A shell's centre is the mean energy of the middle 80% of its filled states, over all its element's atoms, and its marks are the means around their 10% and 90% points. Its count includes its share of the bonds, so a formally empty shell has one too.", "Energies are from the valence-band top, and states are counted down to −12 eV. A shell may have gaps between its marks, so its centre is a mean and needn't be a level. Weight in a distant band can pull a mark far out, and the centre too.", "The shares of the highest filled and the lowest empty state are means over any states that are degenerate with them. Those within 0.3 eV can differ, since a flatter band nearby can outweigh that state.", "The rest of the states lies in shells that aren't named, such as most elements' outer s, or in no orbital, as between the atoms. Most metals' empty p shells aren't projected on, so their neighbours' counts and shares take in part of that weight.", "These states are calculated without spin–orbit coupling, which would split Ta 5d.", "The remaining notes are on the crystal's structure and ground state.", "In a crystal of molecules, the gap in r²SCAN+rVV10 was typically 35 to 45% narrower than by G₀W₀ in our tests."], "caution": "Some of these results are doubtful; see the notes after them.", "structure": {"cell": {"a": 7.934, "b": 8.67, "c": 10.602, "alpha": 68.36, "beta": 85.99, "gamma": 71.16}, "sites": [["N", "2i", 0.1286, 0.3286, 0.2245], ["H", "2i", 0.0617, 0.2589, 0.7708], ["H", "2i", 0.0741, 0.4554, 0.6423], ["H", "2i", 0.0948, 0.5806, 0.0835], ["H", "2i", 0.1051, 0.4661, 0.8699], ["H", "2i", 0.1339, 0.5794, 0.3203], ["H", "2i", 0.2473, 0.8003, 0.1495], ["H", "2i", 0.3078, 0.6997, 0.4007], ["H", "2i", 0.3368, 0.4364, 0.0054], ["H", "2i", 0.3475, 0.4007, 0.2503], ["H", "2i", 0.3646, 0.2105, 0.0545], ["H", "2i", 0.3686, 0.3479, 0.5915], ["H", "2i", 0.3913, 0.1743, 0.3002], ["H", "2i", 0.4038, 0.1226, 0.6834], ["H", "2i", 0.427, 0.886, 0.1202], ["H", "2i", 0.4698, 0.6571, 0.198], ["H", "2i", 0.4808, 0.1926, 0.5168], ["H", "2i", 0.4613, 0.7219, 0.9104], ["Ta", "2i", 0.0282, 0.1414, 0.3058], ["C", "2i", 0.0048, 0.6001, 0.2757], ["C", "2i", 0.0254, 0.517, 0.1695], ["C", "2i", 0.3225, 0.3003, 0.2223], ["C", "2i", 0.3624, 0.798, 0.3297], ["C", "2i", 0.3764, 0.7846, 0.1906], ["C", "2i", 0.3942, 0.3073, 0.0843], ["C", "2i", 0.4622, 0.2164, 0.6117], ["O", "2i", 0.2357, 0.9638, 0.3183], ["Cl", "2i", 0.0845, 0.8836, 0.8831], ["Cl", "2i", 0.0923, 0.1217, 0.5394], ["Cl", "2i", 0.2665, 0.6751, 0.6776]], "relaxed_in": "r²SCAN+rVV10", "starting_structure": "a measured one from the Crystallography Open Database"}, "values": {"filled_shells": {"N 2p": {"electrons_per_atom": 3.7, "centre_eV": -3.62, "lower_mark_eV": -8.1, "upper_mark_eV": -0.1}, "H 1s": {"electrons_per_atom": 0.7, "centre_eV": -4.58, "lower_mark_eV": -10.0, "upper_mark_eV": -2.1}, "Ta 5d": {"electrons_per_atom": 2.7, "centre_eV": -3.44, "lower_mark_eV": -6.6, "upper_mark_eV": -1.0}, "C 2p": {"electrons_per_atom": 3.1, "centre_eV": -4.26, "lower_mark_eV": -7.5, "upper_mark_eV": -2.1}, "O 2p": {"electrons_per_atom": 4.6, "centre_eV": -4.06, "lower_mark_eV": -8.3, "upper_mark_eV": -1.3}, "Cl 3p": {"electrons_per_atom": 5.4, "centre_eV": -2.21, "lower_mark_eV": -3.9, "upper_mark_eV": -1.0}}, "shares_within_0.3_eV_of_the_valence_band_top_percent": {"N 2p": 46, "Cl 3p": 18, "C 2p": 15, "Ta 5d": 13, "H 1s": 6, "O 2p": 1, "the rest": 2}, "shares_within_0.3_eV_of_the_conduction_band_bottom_percent": {"Ta 5d": 69, "Cl 3p": 9, "O 2p": 9, "N 2p": 3, "C 2p": 3, "H 1s": 2, "the rest": 5}, "shares_of_the_highest_filled_state_percent": {"N 2p": 46, "Cl 3p": 22, "C 2p": 14, "Ta 5d": 9, "H 1s": 5, "O 2p": 1, "the rest": 2}, "shares_of_the_lowest_empty_state_percent": {"Ta 5d": 70, "Cl 3p": 8, "O 2p": 7, "N 2p": 4, "C 2p": 4, "H 1s": 2, "the rest": 5}}, "ground_state": {"method": "r²SCAN+rVV10", "program": "our DFT code", "energy_above_hull_meV_per_atom": 92, "magnetic_order": "none"}, "notes_on_the_results": {"notes": ["What a shell has below the lowest energy that is counted, as in the 2s bands of N, O and F, is left out, so its count can be short. That limit may run through a band here, so the marks and centres of H 1s may depend on it."]}, "run_times": {"this_property": ["Our DFT code, r²SCAN+rVV10 single point with density of states (60 atoms, 48 k-points, 384-point k-mesh for the density of states): 4.4 min on 16 vCPUs (Intel Xeon)."]}}